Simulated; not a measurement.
{"formula": "Sr3Al2Sn2", "space_group": "Immm", "property": "surface energy and work function", "of": {"face": "(0 0 1)", "termination": "Sr, with Sn at 0.83 Å beneath it as cut"}, "method": {"name": "r²SCAN on a slab", "program": "dft", "known_error": "In our r²SCAN tests, work functions were 0.2 eV too low on average and up to 0.7 (37 faces of 16 crystals), and five elements' mean surface energies within 21% of measurement; compounds' are untested."}, "notes": ["The surface stress is rough: in our test on one face of a metal, it went from 0.8 to 1.9 N/m with the mesh and the thickness.", "The cut breaks 17.9 Sr–Sr (4.30 Å) and 8.9 Sr–Sn (3.52 Å) bonds per nm², for the two new faces together.", "The slab is bare and stoichiometric. A learned potential (PET-OMat) chose its cut and starting positions, from which r²SCAN relaxed it. A reconstruction may have been missed, and no other thickness was tried.", "The values leave out spin–orbit coupling."], "structure": {"cell": {"a": 4.492, "b": 4.989, "c": 19.94}, "sites": [["Sr", "2a", 0, 0, 0], ["Sr", "4j", 0.5, 0, 0.1824], ["Al", "4i", 0, 0, 0.4367], ["Sn", "4j", 0.5, 0, 0.3592]], "relaxed_in": "r²SCAN", "starting_structure": "a measured one from the Crystallography Open Database", "slab": {"atoms": 14, "thickness_A": 19.9, "surface_cell": {"a": 4.49, "b": 4.99, "gamma": 90.0}}}, "values": {"surface_energy_J_per_m2": 0.4, "work_function_eV": 2.01, "tensile_surface_stress_averaged_over_directions_N_per_m": 0.6, "outer_atoms_move_out_from_slab_middle_A": {"Sr": -0.06}}, "ground_state": {"method": "r²SCAN", "program": "dft", "energy_above_hull_meV_per_atom": 0, "magnetic_order": "none"}, "run_times": {"this_property": ["The learned potential PET-OMat, first guess at the structure, which DFT may not use (7 atoms): 8 s on 4 vCPUs (AMD EPYC).", "The learned potential PET-OMat, screening and relaxations of candidate slabs, 3 runs (at most 112 atoms): from 37 s (1 face) to 2.7 min (13 faces) on 16 vCPUs (AMD EPYC), summing to 4.3 min.", "r²SCAN relaxation in a fixed cell, 5 runs (cell with vacuum): from 16 s (14 atoms, 72 k-points, 4 steps) to 3.4 min (56 atoms, 16 k-points, 10 steps) on 16 vCPUs (AMD EPYC), summing to 8.5 min.", "r²SCAN single point, 10 runs: from 14 s (14 atoms, 143 k-points, cell with vacuum) to 2.1 min (56 atoms, 36 k-points, cell with vacuum) on 16 vCPUs (AMD EPYC), summing to 9.5 min.", "Together these used 6.0 vCPU-hours.", "These runs were for 5 cuts of its faces together."]}}